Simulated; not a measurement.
{"material": "amorphous SiO₂/largely crystalline HfO₂ with an oxide layer of 50% La and 50% Th", "family": "dipole layers between amorphous silica and largely crystalline hafnia", "design": {"dopant": "Th", "codopant": "La", "share": 50}, "added_cations_1e14_per_cm2": {"La": 3.63, "Th": 3.63}, "method": "Learned potentials made this structure. NEP89 quenched the two films, and PET-MAD relaxed them, and then, with every mass set to 25 u, melted the middle of the stack at 5000 K, held it at 3200 K for 4.5 ps, cooled it to 1400 K in 9 ps and then to 100 K, and relaxed it. r²SCAN at 500 eV (PAW, Γ point, dipole correction) then relaxed it for up to 12 steps, towards 0.12 eV/Å. Atoms tagged 0 stayed where the potentials put them, and those tagged 2 moved as one body. The undoped stacks' and crystalline oxides' values were calculated beforehand in the DFT code, with the same PAW files. A threshold shift is the vacuum step of a blank, which is the same stack with a layer of HfO₂, less this stack's.", "check_against_measurements": "This method missed its check: for six elements, differences between mean shifts were 0.32 V off, where 0.25 was allowed and predicting no change gives 0.44. That supports a large change's direction, and not its size. The other quantities are unchecked. No measured shift was compared for Th.", "limits": "There is no silicon channel, gate metal or fixed charge, and the layer was put at the interface by hand. The potentials have no explicit long-range electrostatics. PET-MAD's energies favour large dipoles more than r²SCAN's do, so it probably exaggerates differences between layers. The slab's free faces can set its gap. The melt's height is fixed by an assumed volume for each oxide, which the added thickness mostly repeats.", "note": "This is one small glass. Its step scatters from glass to glass by 0.6 to 1.2 V, depending on the layer, so only the mean of many is a prediction. A state's shares are as the DFT code divides it among the atoms, and another division would give other shares.", "zero_of_the_shifts": "The blank only adds HfO₂ to HfO₂, which should shift nothing, yet its vacuum step lies 0.26 ± 0.05 V from that of the stack with no layer, for an unknown cause. So the zero of these shifts is unsure by about that much, and those from the blank were mostly more negative than the measured ones.", "threshold_shift_of_all_cells_V": {"mean": -0.472, "standard_error": 0.069, "cells": 128, "mean_from_the_stack_with_no_layer": -0.207}, "r2SCAN": {"vacuum_step_hafnia_less_silica_eV": -1.351, "slab_gap_eV": 4.015, "highest_filled_state_shares": {"Si": 0.02, "O": 0.94, "Hf": 0.01, "La": 0.01, "Th": 0.01}, "lowest_empty_state_shares": {"Si": 0.0, "O": 0.4, "Hf": 0.6, "La": 0.0, "Th": 0.0}, "threshold_shift_V": -0.177, "largest_force_left_eV_per_angstrom": 0.067, "dopants": {"La": {"effective_coordination_number": 5.78, "oxygen_bond_angstrom": 2.457, "share_of_its_oxygens_on_Si": 0.57, "share_of_its_oxygens_on_Hf": 0.43}, "Th": {"effective_coordination_number": 5.66, "oxygen_bond_angstrom": 2.351, "share_of_its_oxygens_on_Si": 0.52, "share_of_its_oxygens_on_Hf": 0.43}}, "Si_O_Si_bridges": 38, "oxygens_on_one_Si": 20, "O_O_bonds": 0}, "structure_from_the_learned_potentials": {"cell_angstrom": [10.5, 10.5, 30.0], "elements": "Si O O O O O O O O O Si O Si O O Si Si Si O O O O Si O O O O O Si O O Si O O O Si Si O O O O O O O O Si O Si O O Si Si Si O Si Si Si Si O O Si O O Si O O O Si O O Si O O O Hf Hf Hf O O Hf Hf O O O O Hf O O O Hf O O Hf O O O Hf O O Hf Hf Hf O Hf O O O O Hf O Hf O O O Hf Hf O O O O Hf O Hf O Hf O O O O Hf O O O O O O O Hf O O O O Hf Hf La Th O O O La O O O O O Th O Th O O La O O O Th La", "tags": "1011111110001011000010010010010011111100010010001011111110001100110001112112111111112222111212121212212112212222211121222121221212221121112112221111111111111111111111", "positions_angstrom": [[6.239, 3.734, 11.774], [1.604, 3.578, 8.783], [8.929, 1.668, 9.747], [1.006, 5.644, 10.878], [3.456, 0.751, 14.492], [8.361, 9.642, 9.962], [9.959, 1.462, 12.206], [5.948, 4.644, 10.438], [4.891, 9.997, 11.278], [5.848, 6.997, 9.146], [1.526, 3.075, 7.25], [8.261, 9.441, 5.519], [9.165, 2.437, 11.123], [1.726, 1.472, 7.185], [6.255, 4.542, 13.165], [0.893, 0.675, 11.919], [8.939, 3.014, 6.165], [4.393, 4.19, 7.192], [9.164, 0.213, 7.642], [5.529, 4.785, 6.134], [3.698, 1.373, 9.917], [5.599, 0.946, 6.348], [9.341, 0.075, 6.024], [0.791, 0.313, 10.322], [7.541, 5.536, 7.703], [2.897, 3.779, 6.587], [6.218, 3.487, 16.179], [0.413, 10.182, 5.763], [8.28, 0.438, 8.963], [4.828, 7.282, 12.928], [4.138, 5.215, 8.425], [7.196, 8.347, 6.151], [2.795, 9.264, 10.187], [9.059, 8.057, 12.117], [2.586, 3.612, 10.994], [1.149, 8.034, 16.201], [1.29, 9.432, 9.613], [4.886, 2.693, 11.933], [1.435, 9.415, 8.003], [3.192, 10.084, 6.114], [8.231, 4.339, 5.462], [10.291, 3.53, 10.788], [5.116, 2.912, 7.888], [6.744, 0.899, 8.677], [8.427, 6.968, 9.871], [7.1, 5.345, 6.144], [7.702, 2.66, 7.189], [7.386, 6.855, 8.647], [2.395, 1.38, 12.133], [7.171, 6.848, 5.464], [1.223, 4.162, 10.287], [4.94, 5.749, 9.731], [3.435, 2.289, 11.211], [7.703, 2.973, 11.625], [4.091, 10.276, 9.909], [0.129, 2.451, 15.972], [9.116, 8.312, 10.509], [1.708, 10.411, 6.746], [7.702, 8.119, 7.681], [9.097, 1.572, 5.373], [6.018, 9.901, 15.89], [3.23, 5.062, 13.242], [4.488, 10.1, 8.343], [6.295, 1.896, 7.486], [0.198, 8.322, 10.076], [7.639, 9.917, 15.659], [5.653, 8.899, 6.169], [4.717, 10.113, 6.734], [10.487, 3.394, 6.676], [2.372, 7.482, 12.64], [3.582, 6.372, 12.409], [3.86, 6.206, 10.806], [4.814, 6.018, 24.626], [9.386, 8.052, 19.564], [5.26, 9.354, 19.114], [6.253, 9.521, 23.1], [2.294, 4.683, 17.02], [9.198, 5.625, 17.462], [1.36, 6.531, 16.86], [7.583, 0.924, 20.5], [0.167, 9.492, 19.003], [3.459, 4.756, 18.747], [6.458, 4.324, 18.744], [6.424, 6.015, 21.034], [2.372, 6.02, 24.575], [1.003, 2.52, 23.094], [10.065, 9.52, 24.626], [5.138, 0.771, 22.808], [3.878, 9.638, 20.719], [2.414, 4.161, 20.384], [9.303, 0.414, 19.558], [10.387, 7.77, 22.812], [3.0, 0.537, 16.386], [5.139, 7.769, 22.813], [1.006, 1.075, 15.953], [10.388, 4.271, 22.81], [10.388, 2.286, 19.262], [2.372, 2.521, 24.568], [0.069, 9.022, 17.02], [8.919, 4.269, 24.203], [6.256, 2.52, 23.105], [7.413, 4.297, 20.468], [10.065, 6.02, 24.626], [7.709, 7.547, 20.52], [1.27, 0.79, 18.849], [5.138, 4.269, 22.812], [2.414, 0.768, 22.613], [1.304, 7.781, 19.016], [1.004, 6.021, 23.1], [2.373, 9.524, 24.573], [3.666, 4.268, 24.2], [7.624, 2.523, 24.582], [7.666, 4.266, 22.619], [0.951, 3.821, 15.738], [2.616, 7.892, 20.499], [10.333, 6.202, 18.916], [7.666, 0.776, 22.619], [1.205, 2.5, 20.908], [7.665, 7.77, 22.618], [4.814, 9.519, 24.624], [3.666, 0.768, 24.198], [8.926, 5.704, 20.291], [6.253, 6.019, 23.102], [9.394, 2.256, 14.95], [3.668, 7.768, 24.202], [7.623, 9.524, 24.573], [6.735, 9.496, 20.912], [2.416, 4.272, 22.614], [6.397, 0.683, 18.931], [8.918, 7.77, 24.202], [10.067, 2.519, 24.623], [10.387, 0.77, 22.808], [4.089, 7.609, 19.218], [8.78, 2.761, 20.284], [4.814, 2.518, 24.627], [3.225, 2.644, 16.803], [1.269, 9.559, 20.873], [2.72, 0.751, 20.345], [7.624, 6.021, 24.575], [6.389, 2.529, 20.995], [9.057, 5.648, 13.909], [2.416, 7.77, 22.618], [1.003, 9.52, 23.098], [8.919, 0.77, 24.203], [6.943, 7.168, 13.702], [8.241, 4.464, 15.785], [6.857, 6.233, 15.681], [5.427, 8.917, 17.067], [3.681, 2.51, 20.154], [9.731, 10.24, 14.83], [1.62, 6.026, 20.908], [5.263, 0.822, 16.279], [9.827, 2.606, 17.402], [3.768, 0.321, 18.443], [0.96, 9.978, 12.977], [3.645, 9.482, 13.16], [6.673, 7.822, 18.931], [5.16, 2.484, 18.127], [0.878, 4.27, 18.941], [0.372, 7.867, 14.765], [4.441, 3.521, 14.562], [3.843, 5.263, 16.045], [5.495, 9.267, 14.456], [2.455, 9.028, 16.014], [0.274, 6.554, 12.849], [5.385, 6.32, 17.583]]}, "structure_after_r2SCAN": {"cell_angstrom": [10.5, 10.5, 30.0], "elements": "Si O O O O O O O O O Si O Si O O Si Si Si O O O O Si O O O O O Si O O Si O O O Si Si O O O O O O O O Si O Si O O Si Si Si O Si Si Si Si O O Si O O Si O O O Si O O Si O O O Hf Hf Hf O O Hf Hf O O O O Hf O O O Hf O O Hf O O O Hf O O Hf Hf Hf O Hf O O O O Hf O Hf O O O Hf Hf O O O O Hf O Hf O Hf O O O O Hf O O O O O O O Hf O O O O Hf Hf La Th O O O La O O O O O Th O Th O O La O O O Th La", "tags": "1011111110001011000010010010010011111100010010001011111110001100110001112112111111112222111212121212212112212222211121222121221212221121112112221111111111111111111111", "positions_angstrom": [[6.372, 3.754, 11.612], [1.604, 3.578, 8.783], [8.998, 1.655, 9.715], [1.09, 5.693, 10.77], [3.881, 0.961, 14.366], [8.359, 9.644, 9.952], [10.052, 1.419, 12.176], [6.066, 4.591, 10.245], [5.0, 10.002, 11.225], [5.848, 6.997, 9.146], [1.526, 3.075, 7.25], [8.261, 9.441, 5.519], [9.274, 2.414, 11.093], [1.726, 1.472, 7.185], [6.429, 4.678, 12.923], [1.019, 0.704, 11.852], [8.939, 3.014, 6.165], [4.393, 4.19, 7.192], [9.164, 0.213, 7.642], [5.529, 4.785, 6.134], [3.748, 1.382, 9.909], [5.599, 0.946, 6.348], [9.341, 0.075, 6.024], [0.888, 0.372, 10.257], [7.541, 5.536, 7.703], [2.897, 3.779, 6.587], [6.77, 3.547, 15.971], [0.413, 10.182, 5.763], [8.28, 0.438, 8.963], [5.042, 7.322, 12.955], [4.138, 5.215, 8.425], [7.196, 8.347, 6.151], [2.843, 9.269, 10.19], [9.095, 8.1, 12.093], [2.704, 3.68, 10.939], [1.689, 8.197, 15.995], [1.345, 9.452, 9.608], [5.015, 2.735, 11.838], [1.435, 9.415, 8.003], [3.192, 10.084, 6.114], [8.231, 4.339, 5.462], [10.406, 3.512, 10.812], [5.116, 2.912, 7.888], [6.744, 0.899, 8.677], [8.45, 6.982, 9.857], [7.1, 5.345, 6.144], [7.702, 2.66, 7.189], [7.386, 6.855, 8.647], [2.466, 1.473, 12.115], [7.171, 6.848, 5.464], [1.3, 4.187, 10.274], [4.991, 5.719, 9.699], [3.523, 2.341, 11.18], [7.8, 2.946, 11.558], [4.135, 10.284, 9.909], [0.733, 2.679, 15.789], [9.137, 8.333, 10.487], [1.708, 10.411, 6.746], [7.702, 8.119, 7.681], [9.097, 1.572, 5.373], [6.482, 10.043, 15.695], [3.47, 5.051, 13.252], [4.488, 10.1, 8.343], [6.295, 1.896, 7.486], [0.238, 8.363, 10.109], [8.089, 10.119, 15.498], [5.653, 8.899, 6.169], [4.717, 10.113, 6.734], [10.487, 3.394, 6.676], [2.624, 7.504, 12.653], [3.816, 6.378, 12.461], [4.02, 6.175, 10.858], [5.62, 6.258, 24.404], [10.167, 8.281, 19.405], [6.008, 9.581, 18.942], [7.059, 9.761, 22.878], [2.937, 4.875, 16.84], [9.935, 5.89, 17.299], [2.004, 6.741, 16.712], [8.336, 1.161, 20.272], [0.912, 9.731, 18.836], [4.21, 4.975, 18.539], [7.341, 4.499, 18.422], [7.18, 6.226, 20.799], [3.179, 6.26, 24.353], [1.809, 2.76, 22.872], [10.871, 9.759, 24.404], [5.944, 1.01, 22.586], [4.647, 9.884, 20.546], [3.179, 4.394, 20.169], [10.055, 0.665, 19.346], [11.193, 8.01, 22.59], [3.529, 0.753, 16.286], [5.946, 8.009, 22.591], [1.537, 1.269, 15.812], [11.195, 4.51, 22.588], [11.14, 2.52, 19.061], [3.179, 2.76, 24.346], [0.718, 9.226, 16.881], [9.725, 4.508, 23.981], [7.062, 2.759, 22.882], [8.194, 4.53, 20.216], [10.871, 6.259, 24.404], [8.462, 7.771, 20.285], [2.019, 1.024, 18.589], [5.945, 4.508, 22.59], [3.22, 1.007, 22.39], [2.104, 8.067, 18.794], [1.81, 6.26, 22.878], [3.179, 9.763, 24.351], [4.473, 4.507, 23.978], [8.43, 2.762, 24.36], [8.473, 4.505, 22.397], [1.639, 3.99, 15.545], [3.366, 8.14, 20.304], [11.09, 6.457, 18.698], [8.472, 1.015, 22.397], [1.975, 2.726, 20.691], [8.472, 8.009, 22.396], [5.62, 9.759, 24.402], [4.473, 1.008, 23.976], [9.68, 5.933, 20.073], [7.059, 6.258, 22.88], [9.951, 2.527, 14.831], [4.474, 8.008, 23.98], [8.429, 9.763, 24.351], [7.507, 9.732, 20.706], [3.223, 4.511, 22.392], [7.145, 0.903, 18.704], [9.724, 8.009, 23.98], [10.873, 2.758, 24.401], [11.193, 1.009, 22.586], [4.877, 7.813, 19.13], [9.555, 2.984, 20.109], [5.62, 2.757, 24.404], [3.812, 2.804, 16.7], [2.03, 9.827, 20.677], [3.478, 0.986, 20.129], [8.43, 6.26, 24.353], [7.156, 2.773, 20.763], [9.391, 5.688, 13.816], [3.222, 8.009, 22.396], [1.81, 9.76, 22.876], [9.725, 1.009, 23.981], [7.231, 7.114, 13.548], [8.794, 4.62, 15.789], [7.405, 6.36, 15.616], [5.963, 9.076, 16.917], [4.436, 2.739, 19.945], [10.166, 10.425, 14.783], [2.385, 6.267, 20.7], [5.747, 0.97, 16.077], [10.476, 2.907, 17.247], [4.473, 0.519, 18.29], [1.132, 9.966, 12.858], [3.923, 9.516, 13.207], [7.437, 8.074, 18.703], [5.873, 2.679, 17.894], [1.631, 4.5, 18.746], [0.743, 7.969, 14.694], [4.847, 3.529, 14.407], [4.475, 5.426, 15.872], [5.915, 9.374, 14.309], [2.984, 9.174, 15.655], [0.496, 6.747, 12.72], [5.989, 6.52, 17.469]]}, "run_times": ["melt and quench of 2 cells with the learned potential PET-MAD, 64 runs (166 atoms): 2,621 to 6,286 s each on 4 vCPUs (AMD EPYC, Intel Xeon).", "r²SCAN relaxation, 128 runs (166 atoms): 142 to 2,035 s each on 16 vCPUs (AMD EPYC, Intel Xeon).", "HSE06 single point, 4 runs (166 atoms): 445 to 639 s each on 16 vCPUs (AMD EPYC)."]}